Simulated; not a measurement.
{"formula": "Ba2PtSb3", "space_group": "Fmmm", "property": "Bader charges", "method": {"name": "r²SCAN+rVV10, with Bader's analysis of the density", "program": "our DFT code", "known_error": "In our tests on over 100 crystals, our DFT code's and VASP's mean charges of an element differed by 0.01 e in the median, and by about 0.3 e at most, in perchlorates, where our DFT code's match a calculation with all the electrons."}, "notes": ["A Bader charge is not an oxidation state: in a salt it's usually smaller, and in an alloy it also counts how the atoms share the space.", "Our own script averages the atoms' charges, and gives any maximum of the density on a bond between two like atoms of a non-metal or metalloid to those atoms.", "Electrons between the atoms, as in an electride, count as an atom's unless the density has a maximum there.", "The values leave out spin–orbit coupling."], "structure": {"cell": {"a": 9.684, "b": 10.119, "c": 15.991}, "sites": [["Ba", "8f", 0.25, 0.25, 0.25], ["Ba", "8g", 0.2396, 0, 0], ["Pt", "8i", 0, 0, 0.3242], ["Sb", "8i", 0, 0, 0.1632], ["Sb", "16m", 0, 0.217, 0.4119]], "relaxed_in": "r²SCAN+rVV10", "starting_structure": "a calculated one from the Alexandria database"}, "values": {"mean_charges_e": {"Ba": 1.32, "Pt": -1.11, "Sb": -0.51}, "mean_basin_volumes_Å3": {"Ba": 28.5, "Pt": 31.8, "Sb": 35.7}}, "ground_state": {"method": "r²SCAN+rVV10", "program": "our DFT code", "energy_above_hull_meV_per_atom": 101, "magnetic_order": "none"}, "run_times": {"this_property": ["Our DFT code, r²SCAN+rVV10 single point with Bader charges (12 atoms, 245 k-points): 18 s on 16 vCPUs (AMD EPYC)."]}}